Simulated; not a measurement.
{"formula": "MnAuAl2", "space_group": "P4/mmm", "property": "magnetic moments under pressure", "method": {"name": "r²SCAN, from cells of slightly less and more volume with the shape and atoms relaxed, at 0 K", "program": "dft", "known_error": "In our tests of r²SCAN on three strongly magnetic metals, the net moment's fall with pressure was within 12% of the measured one in two of them, but three times too small in YFe₂, and in 29 crystals whose d ln m/d ln V was 1 or more, another meta-GGA found no magnetic order in half, and typically differed by a factor of two in the rest."}, "notes": ["The values leave out spin–orbit coupling.", "The remaining notes are on the crystal's structure and ground state.", "r²SCAN can give a metal moments that are too large, or that the real one lacks, and can choose the wrong order."], "structure": {"cell": {"a": 4.01, "c": 3.718}, "sites": [["Mn", "1a", 0, 0, 0], ["Au", "1c", 0.5, 0.5, 0], ["Al", "2e", 0, 0.5, 0.5]], "relaxed_in": "r²SCAN", "starting_structure": "a calculated one from the Alexandria database"}, "values": {"log_moment_slope_with_log_volume": 0.93, "hydrostatic_bulk_modulus_GPa": 120}, "ground_state": {"method": "r²SCAN", "program": "dft", "energy_above_hull_meV_per_atom": 68, "magnetic_order": "ferromagnetic"}, "notes_on_the_results": {"notes": ["With 2% less and more volume (steps of 0.02 in ln V), and the shape and atoms relaxed, in the same magnetic order, the pressure changes by +2.53 and −2.27 GPa, which is a bulk modulus of 120 GPa. Each 1% of volume changes a by 0.30% and c by 0.40%.", "The integral of the spin density's size, which is 1.00 μB per atom, changes by −1.88% when squeezed and by +1.84% when stretched, so d ln m/d ln V is 0.93. The net moment changes by −0.053 and +0.054 μB per formula unit."]}, "run_times": {"this_property": ["r²SCAN relaxation in a fixed cell, 5 runs (4 atoms, 3,528 k-points, spin-polarised, 1 step): 7 to 16 s each on 16 vCPUs, summing to 48 s."]}}